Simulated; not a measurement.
{"formula": "Sr2RhPt3Ge4", "space_group": "P-4m2", "property": "relaxed structure and formation energy", "method": {"name": "r²SCAN", "program": "our DFT code", "known_error": "On alloys and other crystals with few anions or none in our tests, it missed measured formation enthalpies by 0.05 eV per atom and volumes by 1.5% on average. Its competing phases and elements may have used any of our builds. Put on one zero, their energies agreed within 0.13 meV per atom in nine of ten, but about one magnetic run in fifty ended in another state."}, "notes": ["A learned potential took the relaxation's first steps, and DFT finished it. No distortion of lower symmetry was looked for, except any that an order of spins or orbitals brings, so the crystal may be unstable against one.", "The values with spin–orbit coupling rest on a further run, with no atom moved and the spins started along c. All the others leave it out. In our tests on six compounds, our DFT code and VASP differed by 0.01 eV per atom on average in the coupling's effect on the formation energy.", "The hull is built from a list of measured and predicted phases of these elements, in the same method. Most of those were relaxed by a learned potential and then loosely by DFT, which in a few left the potential's cell as it was.", "In our tests the cohesive energies of 22 transition metals missed by 0.4 eV per atom on average, and a compound carries its elements' errors in proportion.", "The states at the Fermi level are averaged over about 0.1 eV.", "A label such as Pt1 counts that element's sites, in the structure's order.", "The formation energy is relative to fcc Sr (ferromagnetic in r²SCAN, unlike the real metal; the moments lower that metal by about 8 meV per Sr atom), fcc Rh, fcc Pt and diamond Ge.", "Our list of phases has no other structure of this formula, so none was compared."], "caution": "Some of these results are doubtful; see the notes after them.", "structure": {"cell": {"a": 4.328, "c": 10.331}, "sites": [["Sr", "2g", 0, 0.5, 0.2534], ["Rh", "1a", 0, 0, 0], ["Pt", "1b", 0.5, 0.5, 0], ["Pt", "2g", 0, 0.5, 0.6263], ["Ge", "1c", 0.5, 0.5, 0.5], ["Ge", "1d", 0, 0, 0.5], ["Ge", "2g", 0, 0.5, 0.8735]], "relaxed_in": "r²SCAN", "before_relaxation": {"source": "a calculated one from the Alexandria database", "space_group": "P-4m2", "cell": {"a": 4.335, "c": 10.536}, "sites": [["Sr", "2g", 0, 0.5, 0.2535], ["Rh", "1a", 0, 0, 0], ["Pt", "1b", 0.5, 0.5, 0], ["Pt", "2g", 0, 0.5, 0.6291], ["Ge", "1c", 0.5, 0.5, 0.5], ["Ge", "1d", 0, 0, 0.5], ["Ge", "2g", 0, 0.5, 0.872]]}}, "values": {"formation_energy_eV_per_atom": -0.843, "energy_above_hull_meV_per_atom": 13, "cohesive_energy_eV_per_atom": 5.0, "band_gap_eV": 0.0, "states_at_fermi_level_per_eV_per_atom": 0.45, "unenhanced_sommerfeld_coefficient_mJ_per_K2_per_mol_of_atoms": 1.06, "density_g_per_cm3": 9.9, "volume_Å3_per_atom": 19.35, "magnetic_order": "ferromagnetic", "kind_of_order_is_decided_in_this_method": false, "net_moment_μB_per_formula_unit": 0.28, "formation_energy_with_spin_orbit_eV_per_atom": -0.83, "band_gap_with_spin_orbit_eV": 0.0, "dimensions_of_bonding": 3, "is_polar": false, "nearest_neighbours_Å": {"Pt–Ge": 2.53, "Rh–Ge": 2.53, "Sr–Pt": 3.3}, "neighbours": {"Sr": "6 Pt (4 at 3.30 and 2 at 3.40 Å), 8 Ge (4 at 3.33 and 4 at 3.34 Å) and 2 Rh at 3.40 Å [1 more Ge at 3.92 Å]", "Rh": "4 Ge at 2.53 Å, 4 Pt at 3.06 Å and 4 Sr at 3.40 Å", "Pt1": "4 Ge at 2.53 Å, 4 Rh at 3.06 Å and 4 Sr at 3.40 Å", "Pt2": "5 Ge (4 at 2.53 and 1 at 2.55 Å) and 4 Sr at 3.30 Å", "Ge1 and Ge2": "4 Pt at 2.53 Å, 4 Ge at 3.06 Å and 4 Sr at 3.34 Å", "Ge3": "2 Rh at 2.53 Å, 3 Pt (2 at 2.53 and 1 at 2.55 Å) and 4 Sr at 3.33 Å [1 more Sr at 3.92 Å]"}, "lowest_mixture_of_other_formulas": [{"formula": "SrPt2Ge2", "space_group": "P2_1/c", "share_of_atoms": 0.75, "formation_energy_eV_per_atom": -0.858, "structure_is_by_analogy": true}, {"formula": "SrRh2Ge2", "space_group": "I4/mmm", "share_of_atoms": 0.25, "formation_energy_eV_per_atom": -0.85, "structure_is_from": "the Materials Project"}], "energy_above_that_mixture_meV_per_atom": 13}, "notes_on_the_results": {"notes": ["Another state ties with parallel spins, which are shown by convention.", "The relaxed crystal is itself among the listed phases, one from Alexandria.", "The magnetic order is undecided, since the lowest states are too close to rank with confidence. DFT often gives a metal weak moments that the real one lacks, so this one's may not be real.", "Its states at the Fermi level have no value with spin–orbit coupling, since the ground state and the further runs with it and without it don't all have the same net moment, which may or may not be the coupling's doing."]}, "run_times": {"relaxation_and_ground_state": ["The learned potential PET-MAD, first guess at the structure, which DFT may not use (10 atoms): 13 s on 4 vCPUs (AMD EPYC).", "Our DFT code, r²SCAN single point, 7 runs (10 atoms): from 11 s (192 k-points, light settings) to 67 s (432 k-points, spin-polarised) on 4 vCPUs (AMD EPYC), summing to 3.4 min.", "Our DFT code, r²SCAN single point, 7 runs (spin-polarised): from 18 s (20 atoms, 100 k-points, light settings) to 43 s (20 atoms, 96 k-points, light settings) on 16 vCPUs (AMD EPYC), summing to 3.2 min.", "Our DFT code, r²SCAN relaxation (10 atoms, 196 k-points, spin-polarised, 5 steps): 20 s on 16 vCPUs (AMD EPYC).", "Our DFT code, r²SCAN single point with band energies (10 atoms, 512 k-points, bands at 115 k-points, spin-polarised): 36 s on 16 vCPUs (AMD EPYC).", "Our DFT code, r²SCAN single point with density of states (10 atoms, 147 k-points, 1,176-point k-mesh for the density of states, spin-polarised): 24 s on 16 vCPUs (AMD EPYC).", "Our DFT code, r²SCAN+SOC single point with density of states (10 atoms, 147 k-points, 1,176-point k-mesh for the density of states): 66 s on 16 vCPUs (AMD EPYC).", "Together these used 1.7 vCPU-hours."]}}